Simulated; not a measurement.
{"formula": "CePtBi", "space_group": "F-43m", "property": "lattice thermal conductivity", "of": {"temperature_K": 600}, "method": {"name": "the phonons' Boltzmann equation with three-phonon, four-phonon and isotope scattering but none by spins, and wave-like tunnelling between branches, on forces from r²SCAN+rVV10", "program": "The DFT code, phono3py 4.13 and FourPhonon 1.3, with our own scripts for the force constants", "known_error": "In our test of r²SCAN near 300 K on 44 crystals that are bonded in three dimensions, it lay typically 13% above single crystals' measured values and 50% above polycrystals', and one in ten was off by a factor of 2. None of those was a metal or a magnet, or held hydrogen."}, "notes": ["The crystal is taken as perfectly ordered, and any mixing of its elements on one kind of site, as in a solid solution, would usually lower the conductivity, and greatly if their masses differ widely.", "The conductivity is a mean over directions, for the perfect lattice as it is at 0 K, whether or not that survives to this temperature.", "The force constants were fitted to the forces in 78 randomly displaced supercells, without the long-range forces of Born charges, for which the crystal's gap in r²SCAN+rVV10 is too narrow.", "The strongest bonds set the cubic forces' share, which says little of a loosely held atom.", "The carriers' medians are weighted by the heat that each mode carries, and that of the free path needn't be the product of the other two. These medians follow whichever modes still carry the heat, so more scattering can raise them.", "Branches are counted from the lowest at each wavevector.", "The phonons' mesh has 4,913 wavevectors, and a listed mode's share of the heat is that of all its equivalent wavevectors together. The modes nearest Γ also stand for the longer waves that the mesh misses, so their shares, and those of the lowest frequencies, depend on the mesh. The four-phonon rates are sampled at random, so the lifetime and share of a mode that is scattered mostly that way can be far off.", "Tunnelling between branches is in the conductivity, and is left out of the shares of the heat and of the medians.", "The heat capacity and the diffusivity too are the vibrations' alone.", "Wavevectors q are in the reciprocal axes of the conventional cell.", "The vibrations are calculated without spin–orbit coupling, which can shift them with such heavy atoms.", "The remaining notes are on the crystal's structure and ground state.", "r²SCAN leaves the 4f electron of trivalent Ce at the Fermi level, which can make an insulator a metal. A partly filled 4f shell has several states in r²SCAN, and a calculation can end in one that is up to 0.1 eV per atom above the lowest.", "r²SCAN+rVV10 can choose the wrong magnetic order, or give one to a crystal that really has none."], "caution": "The crystal's structure or ground state is in some doubt; see the notes after the results.", "values": {"conductivity_W_per_m_K": 1.4, "isotopically_pure_conductivity_W_per_m_K": 1.4, "conductivity_in_100_nm_grains_W_per_m_K": 1.1, "frequency_below_which_heat_is_carried_in_100_nm_grains_cm-1": {"50%": 47, "90%": 92}, "percent_of_heat_by_the_lowest_three_branches_in_100_nm_grains": 79, "lattice_thermal_diffusivity_mm2_per_s": 0.88, "isochoric_heat_capacity_MJ_per_m3_K": 1.55, "heat_carriers": {"median_free_path_nm": 13, "median_speed_km_per_s": 1.7, "median_lifetime_ps": 5.5, "percent_of_heat_capacity_that_carries_half_the_heat": 1.4}, "frequency_below_which_heat_is_carried_cm-1": {"50%": 38, "90%": 88}, "percent_of_heat_by_frequency_cm-1": {"0 to 10": 6, "10 to 20": 12, "20 to 30": 19, "30 to 40": 15, "40 to 50": 12, "50 to 60": 13, "60 to 70": 6, "70 to 80": 4, "80 to 90": 6, "90 to 100": 4, "over 100": 5}, "percent_of_heat_by_branch": {"1": 20, "2": 30, "3": 34, "4": 5, "5": 4, "6": 3, "7 to 9": 4}, "modes_that_carry_the_most_heat": [{"branch": 3, "at": "q = (2/17, 0, 0)", "equivalent_wavevectors": 6, "frequency_cm-1": 21, "speed_km_per_s": 3.6, "lifetime_ps": 77, "percent_of_heat": 8.1}, {"branch": 3, "at": "q = (1/17, 1/17, 1/17)", "equivalent_wavevectors": 8, "frequency_cm-1": 17, "speed_km_per_s": 3.4, "lifetime_ps": 28, "percent_of_heat": 3.7}, {"branch": 3, "at": "q = (3/17, 1/17, 1/17)", "equivalent_wavevectors": 24, "frequency_cm-1": 33, "speed_km_per_s": 3.3, "lifetime_ps": 13, "percent_of_heat": 3.6}, {"branch": 2, "at": "q = (2/17, 2/17, 0)", "equivalent_wavevectors": 12, "frequency_cm-1": 16, "speed_km_per_s": 2.0, "lifetime_ps": 63, "percent_of_heat": 3.3}, {"branch": 2, "at": "q = (3/17, 3/17, 1/17)", "equivalent_wavevectors": 24, "frequency_cm-1": 25, "speed_km_per_s": 1.9, "lifetime_ps": 32, "percent_of_heat": 2.5}, {"branch": 2, "at": "q = (1/17, 1/17, 1/17)", "equivalent_wavevectors": 8, "frequency_cm-1": 10, "speed_km_per_s": 1.9, "lifetime_ps": 51, "percent_of_heat": 2.2}, {"branch": 1, "at": "q = (1/17, 1/17, 1/17)", "equivalent_wavevectors": 8, "frequency_cm-1": 10, "speed_km_per_s": 1.9, "lifetime_ps": 51, "percent_of_heat": 2.2}, {"branch": 3, "at": "q = (2/17, 2/17, 0)", "equivalent_wavevectors": 12, "frequency_cm-1": 28, "speed_km_per_s": 3.3, "lifetime_ps": 14, "percent_of_heat": 2.1}], "heat_capacity_weighted_anharmonic_linewidth_percent_of_frequency": 3.1, "cubic_forces_at_classical_thermal_displacements_percent_of_harmonic": 23, "four_phonon_percent_of_heat_carrying_phonons_scattering": 19, "tunnelling_percent_of_conductivity": 4}, "structure": {"cell": {"a": 6.831}, "sites": [["Ce", "4a", 0, 0, 0], ["Pt", "4c", 0.25, 0.25, 0.25], ["Bi", "4b", 0.5, 0.5, 0.5]], "relaxed_in": "r²SCAN+rVV10", "starting_structure": "a calculated one from the Materials Project"}, "ground_state": {"method": "r²SCAN+rVV10", "program": "dft", "energy_above_hull_meV_per_atom": 0, "magnetic_order": "antiferromagnetic"}, "notes_on_the_results": {"notes": ["The forces are those of the antiferromagnetic state that was calculated, at 0 K. Its spins then have less symmetry than the crystal, so the fit averages the force constants over their domains, and misses the harmonic forces by 1.0%. Heat that the spins carry is left out, and so is their scattering of phonons. That scattering would lower the lattice's part, above all where the spins are disordered. In our test at 300 K, MnF₂, MnO and MnTe, and NiO and Fe₂O₃ with a U, came out at 0.7 to 1.4 times their measured conductivities, but Cr₂O₃ at 3.4 times.", "The conductivity would be 27% higher without four-phonon scattering, and 1% lower in the relaxation-time approximation.", "Our own correction for the longest sound waves, which phono3py's mesh samples poorly, gives 9% of the conductivity.", "The grains' walls are taken to scatter every phonon. The conductivity in grains includes 0.06 W/(m K) of tunnelling, which was calculated again with the walls' scattering added to the modes' widths.", "Tunnelling isn't calculated again for the mean values without four-phonon scattering and with one isotope of each element, but is held at 0.06 W/(m K).", "By the fitted force constants, the lowest optical mode at Γ is 97 cm⁻¹, with 56% of its kinetic energy on Pt and 43% on Bi; and the lowest mode of the waves that double the cell, at L, is 56 cm⁻¹, moving the atoms mostly across the wavevector, with 72% of its kinetic energy on Pt, 14% on Bi and 14% on Ce. A mode can be low because its atoms are heavy, so these shares needn't show which atom is held most loosely.", "A separate calculation of its harmonic spectrum, by frozen waves, found no imaginary mode at its own wavevectors.", "The remaining notes are on the crystal's structure and ground state.", "In our tests on intermetallic compounds and pnictides of trivalent Ce, HSE06 closed so narrow a gap in about half, and widened it in most others. So the gap in r²SCAN+rVV10 can be too wide as well as too narrow, and the crystal may be a metal."]}, "run_times": {"this_property": ["Drawing of randomly displaced supercells: 1 s on 4 vCPUs (AMD EPYC).", "r²SCAN+rVV10 single point, 82 runs (spin-polarised): from 28 s (18 atoms, 36 k-points) to 2.2 min (30 atoms, 4×4×4 k-mesh) on 16 vCPUs, summing to 76 min.", "phono3py and FourPhonon, phonon Boltzmann transport with three-phonon scattering and randomly sampled four-phonon processes, after a fit of force constants to given forces (3 atoms, 4,913 three-phonon q-points): 2.2 min on 16 vCPUs (AMD EPYC).", "Together these used 21 vCPU-hours."]}}